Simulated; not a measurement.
{"formula": "Rb2AsCl5", "space_group": "I4mm", "property": "refractive index and optical absorption", "method": {"name": "r²SCAN+rVV10 by independent particles, moved to HSE06's gap, without excitons, local fields, phonons or spin–orbit coupling", "program": "dft", "known_error": "In our tests on 54 crystals with direct gaps over 1.2 eV, it missed the refractive index measured below the gap by 3% on average, while Abbe numbers were about a quarter too high, and absorption near the edge was often only half the measured."}, "notes": ["The onsets rest on HSE06's gap, which is too narrow in such halides, and leave out excitons, which lower a real edge and so take back part of that error. In our tests on five, that gap lay from 1.5 eV under the measured edge of absorption to 0.3 above it.", "Coordinates of k are in the reciprocal axes of the conventional cell.", "The remaining notes are on the crystal's structure and ground state.", "The gap of a halide in r²SCAN+rVV10 is typically 25 to 35% too narrow, by our tests."], "structure": {"cell": {"a": 7.386, "c": 8.772}, "sites": [["Rb", "4b", 0, 0.5, 0], ["As", "2a", 0, 0, 0.248], ["Cl", "2a", 0, 0, 0.9983], ["Cl", "8c", 0.2388, 0.2388, 0.2498]], "relaxed_in": "r²SCAN+rVV10", "starting_structure": "a calculated one from the Open Quantum Materials Database"}, "values": {"refractive_index_at_long_wavelengths": 1.83, "electronic_permittivity": 3.33, "refractive_index_at_589_nm": 1.88, "refractive_index_at_589_nm_by_polarisation": {"across c": 1.95, "along c": 1.74}, "birefringence_at_long_wavelengths": 0.172, "birefringence_at_589_nm": 0.206, "abbe_number": 21, "onset_of_direct_absorption_at_1_per_μm_eV": 4.35, "onset_above_band_gap_eV": 0.25, "onset_of_direct_absorption_at_10_per_μm_eV": 4.39, "direct_absorption_at_589_nm_per_μm": 0, "efficiency_of_an_ideal_solar_cell_0.5_μm_thick_by_direct_absorption_percent": 0.0}, "ground_state": {"method": "r²SCAN+rVV10", "program": "dft", "energy_above_hull_meV_per_atom": 23, "magnetic_order": "none"}, "notes_on_the_results": {"notes": ["Every transition is moved up by 0.73 eV, which makes the least direct gap 4.35 eV, as in HSE06. The band gap in HSE06 is 4.10 eV, and without phonons nothing is absorbed between the two.", "The transition across r²SCAN+rVV10's least direct gap, at the zone-boundary point k = (0.5, 0, 0.5), is allowed: its Kane energy 2|p|²/m is 1.40 eV, as a mean over polarisations (2.0 across c and 0.20 along c).", "The polarisations' onsets lie close together: their spread, from where one reaches 1 per μm to where all do, is 0.01 eV.", "Up to 11 eV, the mean ε₂, smoothed by 0.1 eV, has peaks of 1.9 at 4.5 eV, 6.9 at 5.4 eV, 3.5 at 6.7 eV and 2.8 at 8.7 eV."]}, "run_times": {"this_property": ["HSE06 single point with band energies (8 atoms, 3×3×3 k-mesh, bands at 4 k-points): 13 s on 16 vCPUs (AMD EPYC).", "r²SCAN+rVV10 single point with independent-particle optics (8 atoms, 4×4×4 k-mesh, 77 bands, k·p interpolation between the k-points): 40 s on 4 vCPUs (Intel Xeon).", "r²SCAN+rVV10 single point with independent-particle optics (8 atoms, 4×4×4 k-mesh, 1 k-point for the optics, 21 empty bands): 25 s on 4 vCPUs (Intel Xeon).", "Together these used 7.8 vCPU-minutes."]}}